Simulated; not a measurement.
{"formula": "Al2O3", "space_group": "C2/m", "property": "lattice thermal conductivity", "of": {"temperature_K": 300}, "method": {"name": "the phonons' Boltzmann equation with three-phonon, four-phonon and isotope scattering, and wave-like tunnelling between branches, on forces from r²SCAN", "program": "The DFT code, phono3py 4.13 and FourPhonon 1.3, with our own scripts for the force constants", "known_error": "In our test of r²SCAN near 300 K on 44 crystals that are bonded in three dimensions, it lay typically 13% above single crystals' measured values and 50% above polycrystals', and one in ten was off by a factor of 2."}, "notes": ["The conductivity is a mean over directions, for the perfect lattice as it is at 0 K, whether or not that survives to this temperature.", "The force constants were fitted to the forces in 142 randomly displaced supercells, with Born charges found by perturbation theory with r²SCAN.", "The strongest bonds set the cubic forces' share, which says little of a loosely held atom.", "The carriers' medians are weighted by the heat that each mode carries, and that of the free path needn't be the product of the other two. These medians follow whichever modes still carry the heat, so more scattering can raise them.", "Branches are counted from the lowest at each wavevector.", "The phonons' mesh has 910 wavevectors, and a listed mode's share of the heat is that of all its equivalent wavevectors together. The modes nearest Γ also stand for the longer waves that the mesh misses, so their shares, and those of the lowest frequencies, depend on the mesh.", "Tunnelling between branches is in the conductivity, and is left out of the shares of the heat and of the medians.", "An element's sites are numbered in the order in which the structure lists them.", "Wavevectors q are in the reciprocal axes of the conventional cell.", "The remaining notes are on the crystal's structure and ground state.", "A crystal with this formula and space group has been made, but this one began from another, predicted structure, and needn't have the same arrangement of atoms.", "The gap in r²SCAN is typically 20 to 30% too narrow, by our tests."], "structure": {"cell": {"a": 9.738, "b": 3.261, "c": 7.147, "beta": 104.64}, "sites": [["Al", "4i", 0.115, 0, 0.4313], ["Al", "4i", 0.238, 0, 0.8433], ["O", "4i", 0.0734, 0, 0.6664], ["O", "4i", 0.1923, 0, 0.0869], ["O", "4i", 0.3242, 0, 0.6234]], "relaxed_in": "r²SCAN", "starting_structure": "a calculated one from the Alexandria database"}, "values": {"conductivity_W_per_m_K": 14, "conductivity_by_axis_W_per_m_K": {"a": 11, "b": 14, "c": 16}, "isotopically_pure_conductivity_W_per_m_K": 14, "conductivity_in_100_nm_grains_W_per_m_K": 8.6, "conductivity_by_axis_within_one_100_nm_grain_W_per_m_K": {"a": 6.5, "b": 10, "c": 9.1}, "frequency_below_which_heat_is_carried_in_100_nm_grains_cm-1": {"50%": 154, "90%": 458}, "percent_of_heat_by_the_lowest_three_branches_in_100_nm_grains": 57, "lattice_thermal_diffusivity_mm2_per_s": 5.7, "isochoric_heat_capacity_MJ_per_m3_K": 2.41, "heat_carriers": {"median_free_path_nm": 39, "median_speed_km_per_s": 4.9, "median_lifetime_ps": 6.9, "percent_of_heat_capacity_that_carries_half_the_heat": 0.83}, "frequency_below_which_heat_is_carried_cm-1": {"50%": 99, "90%": 395}, "percent_of_heat_by_frequency_cm-1": {"0 to 100": 50, "100 to 200": 25, "200 to 300": 10, "300 to 400": 5, "400 to 500": 4, "500 to 600": 3, "over 600": 3}, "percent_of_heat_by_branch": {"1": 19, "2": 37, "3": 17, "4": 4, "5": 4, "6": 2, "7 to 30": 18}, "modes_that_carry_the_most_heat": [{"branch": 1, "at": "q = (1/5, 0, 0)", "equivalent_wavevectors": 2, "frequency_cm-1": 29, "speed_km_per_s": 4.1, "lifetime_ps": 270, "percent_of_heat": 5.1}, {"branch": 2, "at": "q = (0, 0, 1/7)", "equivalent_wavevectors": 2, "frequency_cm-1": 43, "speed_km_per_s": 6.3, "lifetime_ps": 110, "percent_of_heat": 4.9}, {"branch": 2, "at": "q = (1/5, 0, −1/7)", "equivalent_wavevectors": 2, "frequency_cm-1": 50, "speed_km_per_s": 6.1, "lifetime_ps": 78, "percent_of_heat": 3.2}, {"branch": 2, "at": "q = (1/5, 1/13, 0)", "equivalent_wavevectors": 4, "frequency_cm-1": 59, "speed_km_per_s": 6.7, "lifetime_ps": 31, "percent_of_heat": 2.9}, {"branch": 2, "at": "q = (0, 1/13, 0)", "equivalent_wavevectors": 2, "frequency_cm-1": 51, "speed_km_per_s": 6.3, "lifetime_ps": 55, "percent_of_heat": 2.9}, {"branch": 2, "at": "q = (0, 1/13, 1/7)", "equivalent_wavevectors": 4, "frequency_cm-1": 53, "speed_km_per_s": 5.0, "lifetime_ps": 40, "percent_of_heat": 2.0}, {"branch": 2, "at": "q = (1/5, 0, 0)", "equivalent_wavevectors": 2, "frequency_cm-1": 31, "speed_km_per_s": 5.2, "lifetime_ps": 62, "percent_of_heat": 1.9}, {"branch": 2, "at": "q = (1/5, 0, 1/7)", "equivalent_wavevectors": 2, "frequency_cm-1": 54, "speed_km_per_s": 5.4, "lifetime_ps": 71, "percent_of_heat": 1.8}], "heat_capacity_weighted_anharmonic_linewidth_percent_of_frequency": 2.2, "cubic_forces_at_classical_thermal_displacements_percent_of_harmonic": 12, "four_phonon_percent_of_heat_carrying_phonons_scattering": 13, "tunnelling_percent_of_conductivity": 5}, "measured": ["Measured on Al2O3 (alumina): thermal conductivity 36 W/(m K) (ceramic, 300 K).", "Measured on Al2O3 (corundum, R-3c): thermal conductivity 0.3 W/(cm K) (in the basal plane, 298 K).", "Measured on Al2O3 (corundum, R-3c): thermal conductivity 38.9 W/(m K) (along c, 298 K).", "Measured on Al2O3 (corundum (sapphire), R-3c): thermal conductivity 36 W/(m K) (298 K).", "Measured on Al2O3 (sapphire, R-3c): thermal conductivity 35.1 W/(m K) (single crystal, along c, 300 K).", "Measured on Al2O3 (phase not stated): thermal conductivity 0.3 W/(cm K), or 30 W/(m K) (300 K).", "Measured on Al2O3 (sapphire, R-3c): thermal conductivity 0.4 W/(cm K), or 40 W/(m K) (single crystal, along c, 300 K)."], "ground_state": {"method": "r²SCAN", "program": "dft", "energy_above_hull_meV_per_atom": 88, "magnetic_order": "none"}, "notes_on_the_results": {"notes": ["The conductivity would be 16% higher without four-phonon scattering, and 1% lower in the relaxation-time approximation.", "Our own correction for the longest sound waves, which phono3py's mesh samples poorly, gives 13% of the conductivity.", "The grains' walls are taken to scatter every phonon. The conductivity in grains includes 0.63 W/(m K) of tunnelling, which was calculated again with the walls' scattering added to the modes' widths. The values by axis within one grain include tunnelling.", "Tunnelling isn't calculated again for the mean values without four-phonon scattering and with one isotope of each element, but is held at 0.62 W/(m K).", "By the fitted force constants, the lowest optical mode at Γ is 174 cm⁻¹, with 58% of its kinetic energy on Al (35% on Al1 and 23% on Al2) and 42% on O (16% on O1 and 16% on O3); and the lowest mode of the waves that double the cell, at q = (0, 0, 1/2), is 60 cm⁻¹, moving the atoms mostly along a, with 50% of its kinetic energy on Al (32% on Al1 and 18% on Al2) and 50% on O (25% on O3 and 20% on O1). A mode can be low because its atoms are heavy, so these shares needn't show which atom is held most loosely.", "A separate calculation of its harmonic spectrum, by frozen waves, found no imaginary mode at its own wavevectors.", "The remaining notes are on the crystal's structure and ground state.", "The crystal lies 88 meV per atom above another structure of this formula, a measured one (COD 2300448) in space group R-3c."]}, "run_times": {"this_property": ["Drawing of randomly displaced supercells: 2 s on 4 vCPUs (Intel Xeon).", "r²SCAN single point, 134 runs: from 7 s (30 atoms, 2×2×2 k-mesh) to 27 s (50 atoms, 2×2×2 k-mesh) on 4 vCPUs (AMD EPYC), summing to 31 min.", "r²SCAN single point, 12 runs (50 atoms, 12 k-points): 7 to 9 s each on 16 vCPUs (AMD EPYC), summing to 94 s.", "r²SCAN DFPT permittivity and Born charges with their ground state (10 atoms, 108 k-points, further k-points of its own for the field's response): 9 s on 16 vCPUs (AMD EPYC).", "phono3py and FourPhonon, phonon Boltzmann transport with three-phonon scattering and randomly sampled four-phonon processes, after a fit of force constants to given forces (10 atoms, 910 three-phonon q-points): 3.6 min on 16 vCPUs (Intel Xeon).", "Together these used 3.5 vCPU-hours."]}}